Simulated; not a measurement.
{"formula": "Cs2Ag2TiS4", "space_group": "P4_2/mcm", "property": "relaxed structure and ground state", "method": {"name": "vdW-DF-cx", "program": "VASP 6.6.1", "in_general": "The crystal is relaxed with density functional theory in VASP, a plane-wave PAW code, using vdW-DF-cx, a nonlocal van der Waals functional, with spin. DFT starts from a learned potential's guess (PET-MAD or PET-OMat) where that lies near the starting structure, and from the starting structure too where the guess goes far. A few collinear magnetic orders are tried wherever a moment survives, and the relaxation keeps the starting symmetry unless such an order lowers it. All this is at 0 K, for perfectly ordered crystals, without zero-point energy, spin–orbit coupling or a Hubbard U. VASP gives the energies, forces and stresses, and our own optimiser moves the atoms and the cell, with the stress corrected for the finite cutoff."}, "structure": {"cell": {"a": 5.958, "c": 13.547}, "sites": [["Cs", "4i", 0.269, 0.269, 0], ["Ag", "4e", 0, 0.5, 0.25], ["Ti", "2b", 0, 0, 0.25], ["S", "8o", 0.2173, 0.2173, 0.3521]], "relaxed_in": "vdW-DF-cx", "starting_structure": "a measured one from the Crystallography Open Database", "before_relaxation": {"space_group": "P4_2/mcm", "cell": {"a": 6.024, "c": 13.566}, "sites": [["Cs", "4i", 0.2714, 0.2714, 0], ["Ag", "4e", 0, 0.5, 0.25], ["Ti", "2b", 0, 0, 0.25], ["S", "8o", 0.2148, 0.2148, 0.3519]]}}, "values": {"volume_Å3_per_atom": 26.72, "density_g_per_cm3": 4.54, "formation_energy_eV_per_atom": -1.075, "band_gap_eV": 1.49, "least_direct_gap_eV": 1.83, "magnetic_order": "none"}, "measured": ["Measured at 153 K: a = 6.024 Å and c = 13.566 Å (Huang and Ibers, Inorganic Chemistry, 2001; COD 4319682). The relaxed volume is 2.3% smaller. In the measured cell, the relaxed fractional coordinates put every atom within 0.03 Å of its measured place."], "notes_on_the_results": {"notes": ["Relaxed Cs₂Ag₂TiS₄: space group P4_2/mcm, 18 atoms in the primitive cell, 26.72 Å³ per atom, 4.54 g/cm³", "Neighbours: Cs has 8 S (4 at 3.54 and 4 at 3.67 Å) [CsS₈ cube]. Ag has 4 S at 2.54 Å and 2 Ti at 2.98 Å [AgS₄ tetrahedron, angles 97 to 119°]. Ti has 4 S at 2.29 Å and 4 Ag at 2.98 Å [TiS₄ tetrahedron]. S has 1 Ti at 2.29 Å, 2 Ag at 2.54 Å and 4 Cs (2 at 3.54 and 2 at 3.67 Å). The shortest Cs–Cs distance is 3.89 Å and Cs–Ag 3.99 Å.", "Formation energy: −1.075 eV per atom, from bcc Cs (space group Im-3m), fcc Ag (space group Fm-3m), ω-Ti (space group P6/mmm; vdW-DF-cx puts this form 14 meV per atom lower than hcp Ti) and orthorhombic S₈ (space group Fddd).", "Magnetism: no moments survive from a start with parallel spins.", "Band gap (vdW-DF-cx): 1.49 eV, indirect, from M to Γ. The least direct gap is 1.83 eV, at M."]}, "run_times": {"this_calculation": ["VASP, vdW-DF-cx single point, 2 runs (18 atoms): 90 s (18 k-points, spin-polarised, light settings) and 2.4 min (75 k-points) on 32 vCPUs (AMD EPYC).", "The learned potential PET-OMat, finite-difference Hessian to precondition DFT's relaxation (18 atoms): 10 s on 4 vCPUs (AMD EPYC).", "VASP, vdW-DF-cx relaxation (18 atoms, 18 k-points, 4 steps): 4.2 min on 32 vCPUs (AMD EPYC).", "VASP, vdW-DF-cx single point with band energies (18 atoms, 18 k-points, bands at 41 k-points): 2.7 min on 32 vCPUs (AMD EPYC).", "Together these used 5.8 vCPU-hours."]}}